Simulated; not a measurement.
{"kind": "a ferroelectric domain wall in a random alloy", "material": "Al₀.₅₀₀Ga₀.₅₀₀N", "phase": "wurtzite (P6₃mc), whose non-polar parent has flat hexagonal layers. That phase is assumed, and needn't be the stable one, nor switch in practice", "condition": "on its own relaxed lattice", "wall": "180° wall on (10-10), the zigzag inversion boundary IDB*", "method": "Plane-wave PAW DFT at 0 K, with no applied field and no zero-point energy, in the DFT code, whose builds are named with the runs below. The main method is r²SCAN+rVV10, on whose forces the structures were relaxed. The periodic cell has 216 sites and two walls, and is 24 Å long. It holds one random arrangement (number 3), with the guests spread evenly over the planes, and its lattice is the single domain's, relaxed in the host's shape. The wall's energy is the mean of four walls, from two cells in which the domains have changed places, so that the alloy's local preference for either domain cancels. One wall was then put at four places, 2.7 Å apart, which climbing elastic bands join, with the wall held flat, so that all the rows of atoms in one plane reverse together. A wall that moves row by row meets lower barriers. The learned potential PET-MAD proposed starts and steps. It relaxed 6 shaken copies of each single domain, 11 of each place of the wall and several starting paths for each band, and DFT tried the lowest. A copy of a single domain in which a row had reversed wasn't counted, though in a rich alloy one can be lower. The values in r²SCAN, PBEsol, LDA and HSE06 are single points on the main method's structures, stretched as each one's lattice of the pure host is, which tend to agree better than separate relaxations would. In a rich alloy the pure host's stretch leaves the other methods under stress. The DFT code's energies are on a shifted 2×2×1 k-mesh, at a cutoff of 540 eV (510 in HSE06). Its search for lower electronic states was on for each of those points, which were closed shells, without spin.", "numerical_checks": "One arrangement in a small cell is only a sample. Along one series of AlScN the wall's energy strayed from a smooth trend by up to about 20%. Barriers hold only for the cell that is named, since in AlN eight lone defects' effects on one changed by 100% of their mean size, on average, in a cell of twice the area.", "series": ["The 180° wall on (10-10), the zigzag inversion boundary IDB*, in AlN alloyed with Ga, in arrangement 3, changing the share of its Al that is replaced", "The 180° wall on (10-10), the zigzag inversion boundary IDB*, in AlN with about 50% of its Al replaced, in arrangement 3, changing the guests"], "lab_check": "No measured barrier or binding energy was found, nor any directly measured wall energy, so those are unchecked. The main method met five of six marks on walls' structure and gap, which were set beforehand. At GaN's (10-10) wall one domain's Ga layers lie 7.5 pm along c from the other's N layers, against a measured 8 ± 1 (7% less), and the wall expands by 4.7 pm, against 0 ± 4, which is the miss (1.7% of the planes' spacing; Labat et al., doi:10.1021/acsnano.5b03857). That plane is lower than (11-20), as is seen. The gap there is unchanged within 0.4%, where luminescence suggests a fall of 0.55% (arXiv:1607.04036). That met its mark only barely, so small changes of a gap shouldn't be trusted. In GaN with 31% Sc, the steps between facing columns are 2% larger for the metals, and 15% smaller for N, than those imaged in a film that its authors modelled at that share (arXiv:2312.08645).", "wall_energy_mJ_per_m2": {"r²SCAN+rVV10": 313, "r²SCAN": 298, "PBEsol": 299, "LDA": 317, "HSE06": 294}, "mean_barrier_of_the_three_steps_in_both_directions_mJ_per_m2": {"r²SCAN+rVV10": 564, "r²SCAN": 562, "PBEsol": 523, "LDA": 551, "HSE06": 562}, "agreement": "The methods agree on the sign of the wall's energy, and span 7% of the largest value. The methods agree on the sign of the mean barrier to one step of the wall, and span 7% of the largest value.", "frame": "The wall lies in the xy plane, with the domain A above it and B below, and a step moves it upwards, so that B grows. From the non-polar parent, A's cations are shifted against its anions towards +x, and B's towards −x, and at a 90° wall both towards +z as well. A row is a line of atoms along x.", "steps": [{"band": 1, "cations_in_the_rows_that_reverse": {"Ga": 6, "Al": 6}, "barrier_upwards_and_downwards_eV": {"r²SCAN+rVV10": [3.207, 3.17], "r²SCAN": [3.201, 3.165], "PBEsol": [2.995, 2.958], "LDA": [3.109, 3.076], "HSE06": [3.197, 3.164]}}, {"band": 2, "cations_in_the_rows_that_reverse": {"Ga": 6, "Al": 6}, "barrier_upwards_and_downwards_eV": {"r²SCAN+rVV10": [3.465, 3.508], "r²SCAN": [3.463, 3.504], "PBEsol": [3.215, 3.255], "LDA": [3.333, 3.365], "HSE06": [3.454, 3.49]}}, {"band": 3, "cations_in_the_rows_that_reverse": {"Al": 6, "Ga": 6}, "barrier_upwards_and_downwards_eV": {"r²SCAN+rVV10": [3.421, 3.446], "r²SCAN": [3.415, 3.44], "PBEsol": [3.195, 3.214], "LDA": [3.311, 3.329], "HSE06": [3.397, 3.425]}}], "in_r²SCAN+rVV10": {"lattice_Å": {"a": 3.138, "c": 5.083}, "shift_between_the_domains_as_a_share_of_the_pure_host's": 1.05, "wall's_area_in_the_cell_Å2": 95.7, "pure_host's_wall_energy_mJ_per_m2": 257, "bonds_and_charges": {"about": "An ion's neighbours are the counter-ions within 1.27 times the mean of its three shortest bonds.", "in_a_single_domain": {"Ga": {"ions_by_number_of_neighbours": {"4": 54}, "shortest_mean_longest_bond_Å": [1.926, 1.943, 1.964], "least_and_most_Bader_charge": [1.65, 1.67]}, "N": {"least_and_most_Bader_charge": [-2.49, -1.68]}, "Al": {"ions_by_number_of_neighbours": {"4": 54}, "shortest_mean_longest_bond_Å": [1.875, 1.891, 1.908], "least_and_most_Bader_charge": [2.5, 2.5]}}, "within_2.9_Å_of_the_walls": {"Ga": {"ions_by_number_of_neighbours": {"4": 24}, "shortest_mean_longest_bond_Å": [1.912, 1.936, 2.0], "least_and_most_Bader_charge": [1.66, 1.69]}, "N": {"least_and_most_Bader_charge": [-2.5, -1.87]}, "Al": {"ions_by_number_of_neighbours": {"4": 24}, "shortest_mean_longest_bond_Å": [1.861, 1.886, 1.922], "least_and_most_Bader_charge": [2.5, 2.51]}}}}, "gap_on_the_k-mesh,_which_misses_Γ,_in_a_single_domain_and_with_the_walls_eV": {"r²SCAN+rVV10": [4.28, 4.25], "HSE06": [5.14, 5.11]}, "structure_in_r²SCAN+rVV10": {"about": "The atoms within 2.9 Å of the plane where the domains were joined, in Å.", "cell": [[10.166, 0.0, 0.0], [0.0, 9.415, 0.0], [-0.029, 1.568, 24.541]], "atoms": ["Ga -0.354 6.261 -1.827", "N 2.792 6.270 -1.830", "Ga -0.368 0.009 -1.835", "N 2.816 -0.035 -1.859", "Al -0.374 3.144 -1.821", "N 2.781 3.177 -1.811", "Al 4.692 6.286 -1.809", "N 7.870 6.274 -1.872", "Al 4.706 -0.009 -1.807", "N 7.861 0.037 -1.806", "Ga 4.712 3.138 -1.797", "N 7.903 3.101 -1.808", "Al 2.214 7.841 -0.971", "N 0.300 7.849 -0.977", "Ga 2.204 1.559 -0.966", "N 0.230 1.604 -0.966", "Al 2.182 4.719 -0.949", "N 0.261 4.668 -0.939", "Ga 7.247 7.845 -0.963", "N 5.249 7.844 -0.922", "Al 7.254 1.575 -0.936", "N 5.333 1.526 -0.930", "Ga 7.265 4.701 -0.953", "N 5.279 4.753 -0.915", "Ga 0.343 7.845 0.957", "N 2.329 7.849 0.907", "Ga 0.318 1.583 0.966", "N 2.299 1.598 0.970", "Al 0.347 4.692 0.942", "N 2.266 4.673 0.940", "Al 5.404 7.846 0.964", "N 7.315 7.841 0.968", "Al 5.421 1.568 0.959", "N 7.342 1.611 0.946", "Al 5.416 4.709 0.965", "N 7.320 4.669 0.982", "Ga 2.914 9.421 1.839", "N -0.264 9.414 1.884", "Al 2.903 3.144 1.812", "N -0.319 3.181 1.814", "Ga 2.915 6.264 1.817", "N -0.262 6.235 1.802", "Ga 7.954 9.429 1.835", "N 4.862 9.421 1.847", "Al 7.964 3.139 1.824", "N 4.788 3.136 1.781", "Ga 7.962 6.259 1.839", "N 4.861 6.274 1.845"]}, "run_times": ["r²SCAN+rVV10 relaxation of the unit cell, with starts or steps proposed by the learned potential PET-MAD, and its Berry phases (4 atoms): 26 s on 8 vCPUs (AMD EPYC).", "r²SCAN+rVV10 relaxations and elastic bands of a clean wall in the DFT code, with starts or steps proposed by the learned potential PET-MAD (36 atoms): 259 s on 8 vCPUs (AMD EPYC).", "r²SCAN+rVV10 single points, with a search for lower electronic states (36 atoms): 39 s on 8 vCPUs (AMD EPYC).", "r²SCAN+rVV10 relaxations of the alloy's two single domains, in the DFT code, with starts or steps proposed by the learned potential PET-MAD (216 atoms): 420 s on 16 vCPUs (AMD EPYC).", "r²SCAN+rVV10 relaxations of the alloy with the wall at one place, in the DFT code, with starts or steps proposed by the learned potential PET-MAD, 5 runs (216 atoms): 212 to 363 s each on 16 vCPUs (AMD EPYC, Intel Xeon).", "r²SCAN+rVV10 elastic bands of one step of the wall, in the DFT code, with starts or steps proposed by the learned potential PET-MAD, 3 runs (216 atoms): 1,165 to 1,369 s each on 16 vCPUs (AMD EPYC).", "r²SCAN+rVV10 single points, with a search for lower electronic states (216 atoms): 603 s on 16 vCPUs (AMD EPYC).", "r²SCAN relaxation of the unit cell, with starts or steps proposed by the learned potential PET-MAD, and its Berry phases (4 atoms): 22 s on 8 vCPUs (AMD EPYC).", "r²SCAN single points, with a search for lower electronic states (216 atoms): 476 s on 16 vCPUs (AMD EPYC).", "PBEsol relaxation of the unit cell, with starts or steps proposed by the learned potential PET-MAD, and its Berry phases (4 atoms): 20 s on 8 vCPUs (AMD EPYC).", "PBEsol single points, with a search for lower electronic states (216 atoms): 526 s on 16 vCPUs (Intel Xeon).", "LDA relaxation of the unit cell, with starts or steps proposed by the learned potential PET-MAD, and its Berry phases (4 atoms): 17 s on 8 vCPUs (AMD EPYC).", "LDA single points, with a search for lower electronic states (216 atoms): 240 s on 16 vCPUs (AMD EPYC).", "HSE06 relaxation of the unit cell, with starts or steps proposed by the learned potential PET-MAD (4 atoms): 19 s on 8 vCPUs (AMD EPYC).", "HSE06 single points, with a search for lower electronic states (216 atoms): 151 s on one H200."]}